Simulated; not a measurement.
{"formula": "Sr2CaYS4", "space_group": "P2/m", "property": "orbital make-up of the electronic states", "method": {"name": "r²SCAN, with Löwdin's projections of the states", "program": "our DFT code", "known_error": "In our tests on 61 crystals, our DFT code and VASP agreed within 0.05 eV on a centre and 1 point on a share nine times in ten, but another choice of orbitals often changes a share by 10 to 60% of itself, and typically moves a centre by 0.1 eV, or by 0.3 for an early metal's d and 0.7 for a metal's p."}, "notes": ["Our DFT code projects the states on free atoms' orbitals, made orthogonal by Löwdin's method, and our own script averages over energy, so counts and shares are approximate.", "A shell's centre is the mean energy of the middle 80% of its filled states, over all its element's atoms, and its marks are the means around their 10% and 90% points. Its count includes its share of the bonds, so a formally empty shell has one too.", "Energies are from the Fermi level, and states are counted down to −17 eV. A shell may have gaps between its marks, so its centre is a mean and needn't be a level. Weight in a distant band can pull a mark far out, and the centre too.", "Densities of states are of both spins, and are converged to about 5%, except beside narrow peaks and in dips. Those at the Fermi level are averaged over about 0.1 eV, so beside a steep edge they take in its tail.", "The rest of the states lies in shells that aren't named, such as most elements' outer s, or in no orbital, as between the atoms. Most metals' empty p shells aren't projected on, so their neighbours' counts and shares take in part of that weight.", "The empty d shells of Sr and Ca are projected on for the shares, and not for the counts.", "The d shells of Sr, Ca and Y are wide enough to take in part of the neighbours' states, so their weight in the filled states and at the Fermi level can be too high."], "values": {"filled_shells": {"Y 4d": {"electrons_per_atom": 2.0, "centre_eV": null, "lower_mark_eV": null, "upper_mark_eV": -0.2}, "S 3p": {"electrons_per_atom": 5.2, "centre_eV": -4.69, "lower_mark_eV": -5.7, "upper_mark_eV": -3.9}}, "states_at_the_fermi_level_per_eV_per_atom": 0.23, "mean_states_per_eV_per_atom_in_ranges_from_the_fermi_level": {"−1.5 to 0 eV": 0.083, "−0.3 to 0 eV": 0.21, "0 to 0.3 eV": 0.3, "0 to 1.5 eV": 0.42}, "shares_at_the_fermi_level_percent": {"Y 4d": 43, "Sr 4d": 34, "Ca 3d": 11, "S 3p": 7, "the rest": 6}, "states_at_the_fermi_level_per_eV_per_atom_of_its_element": {"Sr 4d": 0.31, "Ca 3d": 0.2, "Y 4d": 0.79, "S 3p": 0.032}}, "structure": {"cell": {"a": 7.087, "b": 4.08, "c": 7.145, "beta": 109.2}, "sites": [["Sr", "1a", 0, 0, 0], ["Sr", "1e", 0.5, 0.5, 0], ["Ca", "1f", 0, 0.5, 0.5], ["Y", "1g", 0.5, 0, 0.5], ["S", "2m", 0.2491, 0, 0.7321], ["S", "2n", 0.2606, 0.5, 0.2697]], "relaxed_in": "r²SCAN", "starting_structure": "a calculated one from the Alexandria database"}, "ground_state": {"method": "r²SCAN", "program": "our DFT code", "energy_above_hull_meV_per_atom": 28, "magnetic_order": "none"}, "notes_on_the_results": {"notes": ["Part of Y 4d lies far down, among the s bands, which pull its lower mark down to −12.1 eV, and can pull its centre too, which comes out at −4.58 eV, so neither is given as a value.", "Within 1.5 eV of the Fermi level the density of states, per eV and atom and averaged over about 0.1 eV, is highest (0.59) at +1.30 eV. Unaveraged, it is under 0.002, as in a gap or a very light band, from about −3.34 to −0.94 eV."]}, "run_times": {"this_property": ["Our DFT code, r²SCAN single point with density of states, 2 runs (8 atoms, 324 k-points, 1,600-point k-mesh for the density of states): 27 to 30 s each on 16 vCPUs (AMD EPYC).", "Of these, the runs added for the analysis of the shells (methods run: r²SCAN) used 7.2 vCPU-minutes.", "Of these, the runs added for the analysis of the Fermi level (methods run: r²SCAN) used 8.0 vCPU-minutes.", "A calculation may also rest on runs that weren't added for it."]}}